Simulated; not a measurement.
{"formula": "CaMnSe2", "space_group": "P-3m1", "property": "altermagnetism and spin splitting", "method": {"name": "r²SCAN", "program": "dft", "known_error": "Its classing of a given order agreed with a second analysis for all 137 antiferromagnets in our tests, so it is as sure as the calculated order and structure."}, "notes": ["These values belong to the calculated collinear order, which may well not be the real one, and another order would have others.", "The remaining notes are on the crystal's structure and ground state.", "r²SCAN can choose the wrong magnetic order, or give one to a crystal that really has none."], "caution": "The crystal's structure or ground state is in some doubt; see the notes after the results.", "values": {"is_altermagnet": false, "largest_spin_moment_within_a_sphere_μB": 4.47}, "structure": {"cell": {"a": 3.976, "c": 6.758}, "sites": [["Ca", "1a", 0, 0, 0], ["Mn", "1b", 0, 0, 0.5], ["Se", "2d", "1/3", "2/3", 0.2729]], "relaxed_in": "r²SCAN", "starting_structure": "a calculated one from the Alexandria database"}, "ground_state": {"method": "r²SCAN", "program": "dft", "energy_above_hull_meV_per_atom": 86, "magnetic_order": "antiferromagnetic"}, "notes_on_the_results": {"notes": ["In the calculated order, spins are opposed in 2/3 of the Mn–Mn pairs at 3.98 Å. The real crystal's pattern can be another.", "It isn't an altermagnet, since a translation takes one spin's atoms to the other's, which makes the two spins' bands the same at every k-point. None of the orders that were searched is one.", "The remaining notes are on the crystal's structure and ground state.", "Another structure of this formula, one from the Materials Project in space group R-3m, lies 27 meV per atom below the crystal.", "A non-collinear magnetic order, of which none was calculated, is likely to be lower.", "Without a U, the gap in r²SCAN of a compound with moments on an open d shell can be several times too narrow."]}}